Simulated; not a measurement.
{"formula": "ScAgGa6", "space_group": "Cmmm", "property": "Bader charges", "method": {"name": "r²SCAN, with Bader's analysis of the density", "program": "our DFT code", "known_error": "In our tests on over 100 crystals, our DFT code's and VASP's mean charges of an element differed by 0.01 e in the median, and by about 0.3 e at most, in perchlorates, where our DFT code's match a calculation with all the electrons."}, "notes": ["Sites are numbered by element in the order of the structure's list, and are given only where an element's atoms differ by 0.05 e or more.", "A Bader charge is not an oxidation state: in a salt it's usually smaller, and in an alloy it also counts how the atoms share the space.", "Our own script averages the atoms' charges, and gives any maximum of the density on a bond between two like atoms of a non-metal or metalloid to those atoms.", "Electrons between the atoms, as in an electride, count as an atom's unless the density has a maximum there."], "structure": {"cell": {"a": 6.495, "b": 9.793, "c": 4.477}, "sites": [["Sc", "2a", 0, 0, 0], ["Ag", "2b", 0.5, 0, 0], ["Ga", "4e", 0.25, 0.25, 0], ["Ga", "4h", 0.2943, 0, 0.5], ["Ga", "4j", 0, 0.201, 0.5]], "relaxed_in": "r²SCAN", "starting_structure": "a calculated one from the Alexandria database"}, "values": {"mean_charges_e": {"Sc": 1.44, "Ag": -0.43, "Ga": -0.17}, "charges_of_unlike_sites_e": {"Ga1": -0.14, "Ga2": -0.13, "Ga3": -0.23}, "mean_basin_volumes_Å3": {"Sc": 11.6, "Ag": 19.6, "Ga": 18.5}}, "ground_state": {"method": "r²SCAN", "program": "our DFT code", "energy_above_hull_meV_per_atom": 127, "magnetic_order": "none"}, "run_times": {"this_property": ["Our DFT code, r²SCAN single point with Bader charges (8 atoms, 648 k-points): 24 s on 4 vCPUs (AMD EPYC)."]}}